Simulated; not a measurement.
{"title": "Cl* + H* → HCl(g), at neighbouring atoms of two dimers in one row (Ge–Cl and Ge–H) on otherwise H-covered Ge(001)-2×1, with one Sn atom as the first atom's partner in its dimer", "sort": "recombinative desorption", "process": "epitaxy on Ge from the vapour, or its doping, pretreatment or contamination", "equation": "Cl* + H* → HCl(g)", "surface": "H-covered Ge(001)-2×1, with one Sn atom as the first atom's partner in its dimer: rows of dimers, eight to a cell. Each dangling bond bears H, except at the reacting site. The site is neighbouring atoms of two dimers in one row (Ge and Ge), of which the first bears Cl and the second H. In the equation, * marks a group on the surface.", "series": [{"series": "recombinative desorption, as a guest atom changes (reaction: Cl* + H* → HCl(g); crystal: Ge; face: (001)-2×1; cover of the other sites: H; at neighbouring atoms of two dimers in one row (Ge–Cl and Ge–H))", "what_changes": "a guest atom", "here": "with one Sn atom as the first atom's partner in its dimer"}, {"series": "recombinative desorption, as the crystal changes (reaction: Cl* + H* → HCl(g); face: (001)-2×1; cover of the other sites: H; site: neighbouring atoms of two dimers in one row; a guest atom: with one Sn atom as the first atom's partner in its dimer)", "what_changes": "the crystal", "here": "Ge, at neighbouring atoms of two dimers in one row (Ge–Cl and Ge–H)"}, {"series": "recombinative desorption, as the reaction changes (crystal: Ge; face: (001)-2×1; cover of the other sites: H; site: neighbouring atoms of two dimers in one row; a guest atom: with one Sn atom as the first atom's partner in its dimer)", "what_changes": "the reaction", "here": "Cl* + H* → HCl(g), at neighbouring atoms of two dimers in one row (Ge–Cl and Ge–H)"}, {"series": "recombinative desorption, as the cover of the other sites changes (reaction: Cl* + H* → HCl(g); crystal: Ge; face: (001)-2×1; a guest atom: with one Sn atom as the first atom's partner in its dimer; at neighbouring atoms of two dimers in one row (Ge–Cl and Ge–H))", "what_changes": "the cover of the other sites", "here": "H"}], "method": {"slab": "The slab has 7 atomic layers, and was built at the bulk's r²SCAN+rVV10 lattice constants. Its lowest two layers are held, as is the underside's ending of H. The top's reconstruction and cover were chosen, and weren't tested against others. For this record DFT relaxed all but the 64 held atoms of the slab's 160 (SnGe₁₁₁H₄₇Cl), in a periodic cell of 16.00 by 16.00 Å at 90° (2.56 nm²) that is 25 Å high.", "dft": "Plane-wave PAW DFT in our DFT code, with a cutoff of 510 eV (around which the plane waves fade out), the single k-point (0.25, 0.25), Gaussian smearing of 0.02 eV and a dipole correction. Each gas is one molecule in a box, at the same cutoff. Structures were converged on r²SCAN+rVV10's own forces, to 0.03 eV/Å unless a doubt says otherwise, by our optimiser, in which a learned potential only chooses the next point. Each energy is then a single point with a search for lower electronic states, magnetic ones included. The values in HSE06-D3(BJ), rev-vdW-DF2 and RPBE are such single points on r²SCAN+rVV10's structures, and not those methods' own minima or saddles. RPBE has no dispersion term, so can put a state that dispersion binds, as it does a large adsorbed molecule, far too high.", "search": "Paths were searched with the potential PET-MAD (PET-MAD-S 1.6, learned from r²SCAN without spin), with D3(BJ) added. From 1 choice of reacting atoms it relaxed 95 poses with the bonds half made, tried to climb from 1 of them to saddles, and drove the bonds from 10 other starts, and found 11 paths, repeats included. One of the lowest paths was then tried in DFT. A lower path, or another reaction altogether, may exist.", "zero_point_terms": "They are harmonic, from the vibrations of 11 atoms at and around the reacting bonds, with all the others held. Each is for r²SCAN+rVV10's own states, and needn't suit a method whose value is between others."}, "known_errors": ["This sort of step missed our check against measurements. Against 6 measured barriers to the desorption of H₂ from Si, Ge and diamond, and of HCl and HBr from Ge, with zero-point terms added and the lowest of our mechanisms for each, r²SCAN+rVV10 was off by 0.33 eV on average (15% of their mean size), and too high in 4. On the same structures the error was 0.34 eV (15%) in HSE06-D3(BJ), 0.43 eV (19%) in rev-vdW-DF2, 0.49 eV (21%) in RPBE. Of 8 differences over 0.3 eV between those cases, r²SCAN+rVV10 had the right sign in 8, and was off by 0.63 eV (39%) on average. Most of the references rest on desorption peaks with an assumed prefactor, and are uncertain by about 15%. The largest misses, on diamond, are each for one mechanism. ", "In 94 random steps of this kind, a second search with two to four times the tries found a path more than 0.1 eV lower, or one with no barrier, in 6, where barriers averaged 1.0 eV. Six slower ones hadn't ended, and neither search can find a mechanism that wasn't among its routes.", "On our structures, mostly of non-metals, VASP's single points repeated 133 of r²SCAN+rVV10's barriers to 0.008 eV on average (1% of their mean size), and 159 reaction energies to 0.012 eV (1%). A finer k-mesh moved such values by under 0.01 eV on average (under 1%), and by 0.17 eV at most.", "Energies are electronic ones, extrapolated to no smearing, with no zero-point, thermal or entropy terms and no spin–orbit coupling. They hold for this slab and coverage, and the slab's size wasn't varied for this case."], "reacting_bonds": {"site_and_mechanism": "the two groups join and leave", "bonds_to_form": ["Cl160–H159"], "bonds_to_break": ["Ge15–H159"], "bonds_free_to_break_or_stay": ["Ge11–Cl160"]}, "outcome": "No saddle was found. The atoms were dragged into the product's bonding, and fell out of it when they were let go. So as far as it was followed, the step needs only the rise to the products apart. The rest of the way to the gas wasn't calculated.", "values": [{"quantity": "rise with no saddle", "definition": "The energy of the products apart less that of the surface before the step. r²SCAN+rVV10 found no saddle on the way. The other methods didn't test for one.", "eV": {"r²SCAN+rVV10": 2.29, "HSE06-D3(BJ)": 2.28, "rev-vdW-DF2": 1.85, "RPBE": 1.58}, "agreement": "The slab's 3 methods with dispersion span 0.44 eV, or 19% of r²SCAN+rVV10's value.", "zero_point_term_to_add_eV": {"r²SCAN+rVV10": -0.06}}, {"quantity": "reaction energy", "definition": "The energy of the products apart less that of the surface before the step. It's negative where the step releases energy. The surface after is the lowest of 3 relaxed forms.", "eV": {"r²SCAN+rVV10": 2.29, "HSE06-D3(BJ)": 2.28, "rev-vdW-DF2": 1.85, "RPBE": 1.58}, "agreement": "The slab's 3 methods with dispersion agree on the sign, and span 0.44 eV, or 19% of r²SCAN+rVV10's value. RPBE, without dispersion, has the same sign as r²SCAN+rVV10.", "zero_point_term_to_add_eV": {"r²SCAN+rVV10": -0.06}}], "states": {"about": "All of these are r²SCAN+rVV10's, unless a key names another method. An atom's number is its place in the cell, and a bonded neighbour is any atom within about 1.3 times the sum of the covalent radii, which at a saddle can be a mere contact. Energies count from the surface before the step, with any arriving gas far away. Stiff vibrations are the harmonic ones above 1300 cm⁻¹, of the atoms around the reacting bonds alone. Bader's charges are left out where their basins were doubtful, and on a slab with covalent bonds between like atoms, where their signs can mislead. Löwdin's are on another scale, and are too positive by the electrons that their orbitals miss, as their mean shows. A slab's gap and edges are those of the whole thin slab at its k-points, surface states and underside included, so they aren't the material's own. Those points omit Γ, so they can overstate even the slab's gap, and serve only to compare states. Where a molecule has no bound empty level, its LUMO is a state of its box. The dipole is the whole cell's, and is positive where its positive end is on top.", "in_order": [{"state": "the surface before the step", "is": "a minimum", "energy_eV": 0.0, "lengths_Å": {"Cl160–H159": 4.09, "Ge15–H159": 1.54, "Ge11–Cl160": 2.2}, "stiff_vibrations_per_cm": [1861, 2053, 2064], "bonded_neighbours_Å": {"Ge11": "Cl160 2.20, Ge23 2.45, Ge27 2.45, Sn12 2.68", "Ge15": "H159 1.54, Ge31 2.45, Ge27 2.45, Ge16 2.50", "H159": "Ge15 1.54", "Cl160": "Ge11 2.20"}, "loewdin_charges_e": {"Ge11": 0.25, "Ge15": 0.1, "H159": -0.01, "Cl160": -0.28, "mean of all atoms": 0.03}, "gap_eV": {"r²SCAN+rVV10": 1.77, "HSE06-D3(BJ)": 2.16}, "band_edges_from_the_vacuum_eV": {"r²SCAN+rVV10": {"highest_filled": -5.25, "lowest_empty": -3.48}, "HSE06-D3(BJ)": {"highest_filled": -5.43, "lowest_empty": -3.27}}, "dipole_e_Å": -0.01}, {"state": "the path's start", "is": "a minimum", "energy_eV": 0.0, "lengths_Å": {"Cl160–H159": 4.09, "Ge15–H159": 1.54, "Ge11–Cl160": 2.2}}, {"state": "the path's end", "is": "no minimum, but the point to which the atoms were dragged", "energy_eV": 2.17, "lengths_Å": {"Cl160–H159": 1.29, "Ge15–H159": 3.29, "Ge11–Cl160": 4.11}}, {"state": "the surface after the step", "is": "a minimum", "stiff_vibrations_per_cm": [1820, 2049], "bonded_neighbours_Å": {"Ge11": "Ge27 2.50, Ge23 2.51, Sn12 2.75", "Ge15": "Ge27 2.42, Ge31 2.43, Ge16 2.51"}, "loewdin_charges_e": {"Ge11": -0.15, "Ge15": 0.18, "mean of all atoms": 0.03}, "gap_eV": {"r²SCAN+rVV10": 0.88, "HSE06-D3(BJ)": 1.23}, "band_edges_from_the_vacuum_eV": {"r²SCAN+rVV10": {"highest_filled": -5.1, "lowest_empty": -4.22}, "HSE06-D3(BJ)": {"highest_filled": -5.24, "lowest_empty": -4.02}}, "dipole_e_Å": 0.12}, {"state": "the leaving gas", "is": "a molecule of HCl", "lengths_Å": {"Cl160–H159": 1.28}, "stiff_vibrations_per_cm": [2970], "bonded_neighbours_Å": {"H159": "Cl160 1.28", "Cl160": "H159 1.28"}, "loewdin_charges_e": {"H159": 0.28, "Cl160": -0.19, "mean of all atoms": 0.05}, "homo_lumo_gap_eV": {"r²SCAN+rVV10": 7.77, "HSE06-D3(BJ)": 8.29}}]}, "structures": {"about": "Positions in Å of the reacting groups and the atoms that hold them, with the vacuum along +z. The slab is periodic in its plane, so two bonded atoms may be printed a cell apart. The minima and saddles are r²SCAN+rVV10's.", "the path's start": "Ge11 8.63 8.00 15.33; Sn12 11.30 8.00 15.55; Ge15 8.75 12.01 15.34; Ge16 11.25 12.05 15.33; Ge23 8.09 5.97 14.07; Ge27 8.09 10.03 14.07; Ge31 8.11 14.00 14.07; H159 8.21 12.01 16.78; Cl160 7.60 8.00 17.27", "the surface after the step": "Ge11 8.38 7.93 15.84; Sn12 11.12 7.97 15.61; Ge15 8.84 11.90 14.93; Ge16 11.32 12.03 15.27; Ge23 8.13 6.09 14.14; Ge27 8.05 9.75 14.15; Ge31 8.09 14.03 14.03"}, "run_times": ["relaxations with the learned potential PET-MAD and D3(BJ) (160 atoms): 37 s on 8 vCPUs (AMD EPYC).", "search for the step's paths with the learned potential PET-MAD and D3(BJ) (160 atoms): 872 s on 16 vCPUs (AMD EPYC).", "r²SCAN+rVV10 relaxation in our DFT code, with the learned potential PET-MAD choosing the steps, 7 runs (158 to 160 atoms): 106 to 476 s each on 16 vCPUs (AMD EPYC, Intel Xeon).", "r²SCAN+rVV10 single point in our DFT code, with a search for lower electronic states, 8 runs (158 to 160 atoms): 364 to 989 s each on 16 vCPUs (AMD EPYC, Intel Xeon, Intel Xeon 6975P-C).", "r²SCAN+rVV10 search for saddles and their ends in our DFT code, with the learned potential PET-MAD choosing the steps (160 atoms): 7,872 s on 16 vCPUs (AMD EPYC).", "r²SCAN+rVV10 relaxation of a molecule in our DFT code, with the learned potential PET-MAD choosing the steps (2 atoms): 42 s on 8 vCPUs (Intel Xeon).", "r²SCAN+rVV10 single point of a molecule in our DFT code, with a search for lower electronic states (2 atoms): 41 s on 8 vCPUs (Intel Xeon).", "rev-vdW-DF2 single point of a molecule in our DFT code, with a search for lower electronic states (2 atoms): 18 s on 8 vCPUs (Intel Xeon).", "RPBE single point of a molecule in our DFT code, with a search for lower electronic states (2 atoms): 10 s on 8 vCPUs (Intel Xeon).", "HSE06-D3(BJ) single point of a molecule in our DFT code, with a search for lower electronic states (2 atoms): 17 s on 8 vCPUs (Intel Xeon).", "rev-vdW-DF2 single point in our DFT code, with a search for lower electronic states, 2 runs (158 to 160 atoms): 210 to 224 s each on 16 vCPUs (AMD EPYC).", "RPBE single point in our DFT code, with a search for lower electronic states, 2 runs (158 to 160 atoms): 169 to 218 s each on 16 vCPUs (AMD EPYC).", "HSE06-D3(BJ) single point in our DFT code, with a search for lower electronic states, 2 runs (158 to 160 atoms): 39 to 40 s each on one H100.", "r²SCAN+rVV10 force constants by finite differences in our DFT code, 2 runs (158 to 160 atoms): 1,329 to 2,659 s each on 16 vCPUs (AMD EPYC).", "r²SCAN+rVV10 force constants by finite differences in our DFT code (2 atoms): 38 s on 8 vCPUs (Intel Xeon)."]}